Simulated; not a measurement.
{"formula": "Sc3Hf3TaN8", "space_group": "R-3m", "property": "plasma frequency and Fermi velocity", "method": {"name": "r²SCAN", "program": "The DFT code and BoltzTraP2 26.3.1", "known_error": "In our tests on 28 metals, its plasma frequencies missed the measured ones by 13% in the median and were mostly too high, most of all in the magnets Fe and FeSn, at 1.7 and 2.6 times the measured."}, "notes": ["BoltzTraP2 interpolated the bands from 344 irreducible k-points. The sums over the Fermi surface are at 300 K, without spin–orbit coupling. The plasma frequency is Drude's, unscreened. All electrons are taken to have one mean free path λ, which isn't calculated. Correlations that make electrons heavier are left out."], "values": {"plasma_frequency_eV": 4.81, "rms_fermi_velocity_1e5_m_per_s": 8.51, "resistivity_times_mean_free_path_1e-16_ohm_m2": 18.1, "lowest_plasma_frequency_eV": 4.79, "highest_plasma_frequency_eV": 4.84, "resistivity_times_mean_free_path_along_best_axis_1e-16_ohm_m2": 17.7, "resistivity_times_mean_free_path_along_worst_axis_1e-16_ohm_m2": 18.3}, "structure": {"cell": {"a": 6.332, "c": 15.565}, "sites": [["Sc", "9d", 0.5, 0, 0.5], ["Hf", "9e", 0.5, 0, 0], ["Ta", "3a", 0, 0, 0], ["N", "6c", 0, 0, 0.2514], ["N", "18h", 0.1582, 0.8418, 0.0766]], "relaxed_in": "r²SCAN", "starting_structure": "a calculated one from the Alexandria database"}, "ground_state": {"method": "r²SCAN", "program": "dft", "energy_above_hull_meV_per_atom": 44, "magnetic_order": "none"}, "notes_on_the_results": {"notes": ["The plasma frequency is 4.79 eV in the ab plane and 4.84 along c, with a root mean square of 4.81. On their own k-mesh, these sums have 0.15 states per eV and atom at the Fermi level.", "The resistivity times λ is 18.3 × 10⁻¹⁶ Ω m² in the ab plane and 17.7 along c, with a harmonic mean of 18.1."]}, "run_times": {"this_property": ["r²SCAN single point with band energies, 5 runs (15 atoms, 320 k-points): from 9 s (bands at 49 k-points) to 26 s (bands at 320 k-points) on 16 vCPUs (AMD EPYC), summing to 94 s.", "BoltzTraP2, band interpolation and Boltzmann transport, 3 runs (15 atoms, 3 bands): from 4 s (49 irreducible k-points) to 4 s (344 irreducible k-points) on 4 vCPUs (AMD EPYC), summing to 12 s.", "Together these used 26 vCPU-minutes."]}}